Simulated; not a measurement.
{"property": "adsorption energy", "adsorbate": "SiMeCl3", "adsorbate_name": "trichloro(methyl)silane", "adsorbate_formula": "CH3Cl3Si", "surface": "bare W(110)", "series": ["Adsorption of the methylchlorosilanes on bare W(110), changing the number of Cl", "Adsorption of SiMeCl3 on the close-packed faces of bare metals, changing the metal", "Adsorption of SiMeCl3 on the metals, nitrides and oxides that meet in selective deposition, changing the surface"], "definition": "The energy of the slab with one adsorbate, less those of the relaxed clean slab and the free adsorbate, so that a negative one means binding. It has no zero-point, thermal or spin–orbit term.", "method": "Plane-wave PAW DFT, with a dipole correction and Gaussian smearing of 0.2 eV, extrapolated to none. r²SCAN+rVV10 relaxed the slabs at a cutoff of 570 eV with a Γ-centred 3×3 mesh. rev-vdW-DF2 and vdW-DF2 each relaxed the lowest structure and its references again, with no search of its own (so a looser form may be lower in it) and with the slab scaled to its own lattice, at 510 eV (570 for vdW-DF2). The free adsorbate is in a box, at Γ with 0.01 eV of smearing. The DFT code's cutoffs are the middle of a smooth edge, and its single points have its search for lower electronic states. The slab's runs have no spin.", "slab": "The slab was cut from the bulk crystal, with 4 atomic layers. The lowest 2 are held at the bulk's places. Its cell has 64 W, and one adsorbate on one side, which is 0.88 per nm².", "search": "The learned potential PET-MAD with D3 and another learned potential proposed poses from 240 starts and 48 further moves. DFT took a few steps in 10 trials, and went on to relax 5. The search was for the whole molecule, and didn't look for its reactions, whose products may lie much lower. Starts were put in contact, so a barrier may lie between the gas and a structure here.", "known_errors": "Against 16 measured energies of NH₃ and small organic molecules on Cu, Ag, Au and Pt, r²SCAN+rVV10 failed our check. It missed them by 0.22 eV on average (31% of their mean), always binding too strongly, and changes between like cases by 0.22 eV (42%). The other methods' errors in the energies were 11% in rev-vdW-DF2, 34% in vdW-DF2 and 55% in RPBE (4 cases). None of those adsorbates had Cl or Si. Against the RPA on its own structures, on Cu, Ru, Mo and TiN, r²SCAN+rVV10 bound molecules more strongly by 0.42 eV on average (44%, in 38 cases), and atoms and radicals by 0.45 eV (12%, in 17). rev-vdW-DF2 did so by 21% and 13%. In 70 random cases, two searches that were at least as thorough as this one differed by over 0.05 eV in five (by up to 1.2 eV, or about 50%), and in a sixth only one of them found a minimum with the molecule whole. So a lower structure is missed in a few per cent or more. In 25 cases, 1.3 to 2 times the area moved the energy by 0.02 eV on average (1%), and 0.19 at most. On ten metallic faces two more held layers moved CO's and O's energies by 0.06 eV on average (2%), and by 0.13 at most.", "adsorption_energy_eV": {"r²SCAN+rVV10": -0.78, "rev-vdW-DF2": -0.64, "vdW-DF2": -0.4}, "agreement": "The 3 functionals agree on the sign. They span 0.38 eV, or 49% of r²SCAN+rVV10's value.", "lower_product_from_another_start": {"about": "So in r²SCAN+rVV10 the whole adsorbate is at best metastable. The barrier to this wasn't calculated and may be high, and other products may lie lower.", "binding": "It is split into CH3Si (bonded to the surface's W) and 3 × Cl (bonded to the surface's W). Within the adsorbate 3 Si–Cl bonds opened.", "energy_from_the_same_zero_eV": {"r²SCAN+rVV10": -5.26, "rev-vdW-DF2": -4.77, "vdW-DF2": -3.6}}, "log10_of_the_desorption_rate_per_s": {"about": "Only an estimate, which takes the binding energy for the barrier. Its prefactor of 1e16 per second is assumed, and could be off by two or three powers of ten. Each 0.1 eV of error in the energy is about another, and r²SCAN+rVV10 mostly binds too strongly, so the true rate is probably higher, and may lie outside the range. A reaction may come first.", "150 °C": {"r²SCAN+rVV10": 7, "range_over_the_functionals": [7, 11]}, "300 °C": {"r²SCAN+rVV10": 9, "range_over_the_functionals": [9, 12]}}, "in_r²SCAN+rVV10": {"geometry": {"about": "A bond here is a distance within 0.4 Å of the sum of two covalent radii, or 0.3 Å with H.", "binding": "2 of its Cl are each bonded to 1 W of the surface.", "bonds_to_the_surface": {"adsorbate Cl (which had bonds to 1 Si) to surface W": {"ang": [2.74, 2.74], "bond_index_ICOBI": [0.2, 0.2]}}, "height_of_its_lowest_Cl_over_the_outermost_W_ang": 2.79, "its_most_changed_bonds_free_and_adsorbed_ang": {"Si–Cl": [[2.039, 2.077], [2.04, 2.077], [2.04, 2.033]], "Si–C": [[1.838, 1.829]], "C–H": [[1.091, 1.096], [1.091, 1.092], [1.091, 1.092]]}, "largest_move_in_the_slab_but_for_H_ang": {"W": 0.06}, "shortest_distance_to_its_periodic_images_ang": 7.19}, "parts_of_the_energy_eV": {"straining_the_slab": 0.08, "straining_the_adsorbate": 0.04, "joining_the_two_in_those_shapes": -0.9}, "rVV10's_term_within_the_whole_eV": -0.51, "bader_charges_e": {"net_on_the_adsorbate's_atoms": -0.08, "at_its_closest_bonds_before_and_after": {"adsorbate Cl (which had bonds to 1 Si)": [-0.78, -0.79], "surface W": [-0.06, 0.06]}}, "dipole_of_the_free_adsorbate_debye": 1.95, "work_function_clean_and_covered_eV": [4.99, 4.1], "d_band_centre_of_the_clean_site_from_the_fermi_level_eV": {"W": 0.0}, "other_relaxed_structures": [{"binding": "3 of its Cl are each bonded to 1 W of the surface.", "closest_bonds": ["adsorbate Cl (which had bonds to 1 Si) to surface W, 2.80 Å", "adsorbate Cl (which had bonds to 1 Si) to surface W, 2.80 Å"], "energy_from_the_same_zero_eV": -0.76}, {"binding": "2 of its Cl are each bonded to 1 W of the surface.", "closest_bonds": ["adsorbate Cl (which had bonds to 1 Si) to surface W, 2.75 Å", "adsorbate Cl (which had bonds to 1 Si) to surface W, 2.78 Å"], "energy_from_the_same_zero_eV": -0.74}], "structure": {"about": "In Å, from the slab's nearest atom, with z along the outward normal.", "cell_ang": [[10.951, 0.0, 0.0], [-3.65, 10.325, 0.0], [0.0, 0.0, 28.0]], "adsorbate": ["Si -0.41 -1.65 3.66", "C 1.09 -2.71 3.66", "H 0.87 -3.65 4.18", "H 1.90 -2.19 4.18", "H 1.43 -2.95 2.65", "Cl -2.02 -2.57 2.73", "Cl -0.08 0.18 2.73", "Cl -1.02 -1.22 5.55"], "nearest_atoms_of_the_slab": ["W 0.00 0.00 0.00", "W -1.83 -2.59 0.00", "W 0.92 -2.59 -0.09", "W 1.82 -5.16 -0.06", "W 3.64 -2.58 -0.06", "W -0.92 2.60 -0.08", "W -4.58 -2.59 -0.08", "W -2.76 0.01 -0.09", "W 2.75 0.00 -0.07", "W -0.91 -5.18 -0.07"]}}, "as_the_other_functionals_relaxed_it": {"rev-vdW-DF2": {"lattice_longer_by_percent": 0.3, "bond_from_its_Cl_to_W_ang": 2.75}, "vdW-DF2": {"lattice_longer_by_percent": 2.7, "binding": "No atom of it is within bonding distance of the surface, and it has no ordinary hydrogen bond.", "distance_from_its_Cl_to_W_ang": 3.6}}, "orbital_levels_from_the_vacuum_eV": {"about": "An empty level within 1.2 eV of the vacuum is left out.", "r²SCAN+rVV10": {"free_adsorbate": {"highest_filled": -8.11}}}, "runs_below": "They are those on the slab with its adsorbate, and any that ran out of memory. The references' had like inputs, and are left out with their warnings. The first steps were stopped after six on purpose, which the DFT code can call a failure.", "run_times": ["relaxations with a learned potential, and not DFT (72 atoms): 43 s on one shared H100.", "search for poses with the learned potential PET-MAD-S 1.6.0 and D3 (72 atoms): 552 s on 16 vCPUs (Intel Xeon).", "r²SCAN+rVV10 first steps from several poses in the DFT code, 3 runs (72 atoms): 1,077 to 1,597 s each on 8 vCPUs (AMD EPYC).", "r²SCAN+rVV10 relaxation, 4 runs (72 atoms): 137 to 863 s each on 8 vCPUs (AMD EPYC).", "run in the DFT code that needed more memory, 2 runs: 329 to 532 s each on 8 vCPUs (AMD EPYC).", "r²SCAN+rVV10 single point (72 atoms): 378 s on 16 vCPUs (AMD EPYC).", "r²SCAN+rVV10 single point, 3 runs (72 atoms): 326 to 347 s each on 8 vCPUs (AMD EPYC).", "rev-vdW-DF2 relaxation, 2 runs (72 atoms): 286 to 593 s each on 8 vCPUs (AMD EPYC).", "rev-vdW-DF2 single point, 2 runs (72 atoms): 88 to 401 s each on 8 vCPUs (AMD EPYC, Intel Xeon).", "vdW-DF2 relaxation, 2 runs (72 atoms): 625 to 780 s each on 8 vCPUs (AMD EPYC).", "vdW-DF2 single point, 2 runs (72 atoms): 60 to 65 s each on 16 vCPUs (AMD EPYC)."]}